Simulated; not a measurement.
{"formula": "ZrNi2", "space_group": "Fd-3m", "property": "phonon spectrum", "method": {"name": "harmonic phonons by finite displacements in r²SCAN", "program": "Our DFT code for the forces and phonopy 4.13 for the interpolation, with our own scripts for the force constants and sums", "known_error": "In our tests of r²SCAN, 11 of 136 crystals with a measured structure had an imaginary mode, and in 7 crystals whose lowest mode was at 20i to 73i cm⁻¹, VASP's lay within 9 cm⁻¹ of it."}, "notes": ["The force constants are from frozen waves at 6 distinct wavevectors, on a superlattice that is at least 13 Å across.", "The electrons are smeared by 0.15 eV, which weakens any anomaly that comes from the Fermi surface.", "The zone's boundary is listed only where a wave doubles the cell.", "In a metal an imaginary mode can depend on the functional: in our test on a compound without moments, one of about 70i cm⁻¹ in r²SCAN was a real 75 in PBEsol.", "The k-points can move a metal's low modes far: in our tests a denser mesh raised one by half in one metal, and made a large imaginary one real in another.", "A negative frequency is an imaginary one.", "The remaining notes are on the crystal's structure and ground state.", "A real form can lie above another if it is made at high pressure or temperature. DFT can also misrank two forms, as r²SCAN puts rutile above anatase, and hcp Co above bcc."], "caution": "Some of these results are doubtful; see the notes after them.", "values": {"has_imaginary_modes": true, "most_imaginary_frequency_cm-1": -46, "most_imaginary_at": "W", "highest_frequency_cm-1": 333, "optical_frequencies_at_gamma_cm-1": [100, 100, 100, 104, 104, 104, 166, 166, 166, 226, 226, 257, 257, 257, 333], "frequencies_at_zone_boundary_cm-1": {"X": [-7, -7, 92, 92, 132, 132, 154, 154, 170, 170, 193, 193, 203, 203, 230, 230, 298, 298], "L": [20, 76, 76, 89, 89, 99, 168, 168, 173, 173, 188, 188, 193, 194, 247, 247, 262, 317]}, "dispersion_cm-1": {"(ζ, 0, 0)": {"ζ = 0": [0, 0, 0, 100, 100, 100, 104, 104, 104, 166, 166, 166, 226, 226, 257, 257, 257, 333], "ζ = 1/4*": [35, 35, 69, 100, 100, 107, 107, 107, 118, 162, 166, 166, 221, 223, 255, 255, 261, 329], "ζ = 1/2": [48, 48, 93, 93, 120, 120, 125, 125, 149, 150, 170, 170, 210, 218, 249, 249, 270, 320], "ζ = 3/4*": [32, 32, 91, 91, 135, 136, 144, 146, 146, 182, 183, 183, 193, 212, 238, 238, 284, 309], "ζ = 1": [-7, -7, 92, 92, 132, 132, 154, 154, 170, 170, 193, 193, 203, 203, 230, 230, 298, 298]}, "(ζ, ζ, 0)": {"ζ = 0": [0, 0, 0, 100, 100, 100, 104, 104, 104, 166, 166, 166, 226, 226, 257, 257, 257, 333], "ζ = 1/4*": [46, 47, 88, 101, 103, 107, 107, 111, 130, 157, 170, 172, 218, 220, 254, 254, 262, 326], "ζ = 1/2": [-35, 64, 99, 103, 122, 123, 129, 131, 162, 176, 184, 193, 201, 208, 246, 248, 270, 314], "ζ = 2/3*": [-62, 49, 96, 103, 129, 137, 150, 150, 154, 175, 186, 200, 201, 208, 239, 244, 279, 305], "ζ = 3/4*": [-59, 37, 95, 108, 122, 144, 146, 157, 159, 173, 191, 198, 198, 208, 235, 241, 286, 302], "ζ = 1": [-7, -7, 92, 92, 132, 132, 154, 154, 170, 170, 193, 193, 203, 203, 230, 230, 298, 298]}, "(ζ, ζ, ζ)": {"ζ = 0": [0, 0, 0, 100, 100, 100, 104, 104, 104, 166, 166, 166, 226, 226, 257, 257, 257, 333], "ζ = 1/8*": [30, 30, 60, 101, 101, 103, 108, 108, 112, 162, 167, 167, 223, 223, 256, 256, 259, 330], "ζ = 1/4*": [53, 53, 85, 100, 100, 100, 124, 124, 135, 170, 170, 171, 215, 215, 253, 253, 263, 324], "ζ = 3/8*": [53, 68, 68, 94, 94, 99, 148, 148, 173, 173, 173, 190, 201, 201, 249, 249, 264, 319], "ζ = 1/2": [20, 76, 76, 89, 89, 99, 168, 168, 173, 173, 188, 188, 193, 194, 247, 247, 262, 317]}}, "density_of_states": {"bin_width_cm-1": 20, "percent_of_modes": [0, 2, 4, 2, 6, 12, 8, 9, 11, 11, 8, 3, 9, 4, 2, 4, 1], "percent_imaginary": 3.8}, "mean_frequency_cm-1": null, "zero_point_energy_meV_per_atom": null, "vibrational_entropy_J_per_K_mol_atoms": null, "isochoric_heat_capacity_J_per_K_mol_atoms": null}, "structure": {"origin_choice": 2, "cell": {"a": 6.913}, "sites": [["Zr", "8a", 0.125, 0.125, 0.125], ["Ni", "16d", 0.5, 0.5, 0.5]], "relaxed_in": "r²SCAN", "starting_structure": "a calculated one from the Materials Project"}, "ground_state": {"method": "r²SCAN", "program": "our DFT code", "energy_above_hull_meV_per_atom": 56, "magnetic_order": "none"}, "notes_on_the_results": {"notes": ["The imaginary modes weren't calculated again with more k-points, although too few can make one where the bands are steep.", "There are imaginary modes at 3 of the 6 wavevectors that were calculated. The lowest calculated mode is 46i cm⁻¹ at W. It has 99% of its kinetic energy on Zr. Zr moves furthest. So the crystal, as calculated, would distort at 0 K, unless zero-point motion prevents it. Heat can make such a structure stable, which harmonic phonons can't show. The interpolation between the waves goes down to 62i cm⁻¹, which may be its own error.", "The sums over the modes don't count as values, since they need every mode to be real. With every imaginary mode, which is 3.8% of all, taken as a real one of the same size, the sums over the zone give a mean frequency of 166 cm⁻¹, a zero-point energy of 30.9 meV per atom, and at 298 K an entropy of 34.6 and a heat capacity of 23.4 J/(K·mol of atoms).", "The dispersion's lines are in the reciprocal axes of the conventional cell, and run from Γ up to the wave that doubles the primitive cell. A point with * is interpolated, which is least sure for the lowest branches, and can make a real mode imaginary. A mode with * that lies below the lowest calculated one may be the interpolation's own error. Here the interpolation may well make the lowest modes too soft.", "The remaining notes are on the crystal's structure and ground state.", "Another structure of this formula, one from Alexandria in space group Cmcm, lies 40 meV per atom below the crystal."]}, "run_times": {"this_property": ["Our DFT code, r²SCAN single point (6 atoms, 12×12×12 k-mesh): 32 s on 4 vCPUs (Intel Xeon).", "Our DFT code, r²SCAN single point, 14 runs: from 30 s (6 atoms, 12×12×12 k-mesh) to 3.0 min (24 atoms, 432 k-points) on 16 vCPUs (AMD EPYC), summing to 23 min.", "phonopy, phonon spectrum and thermal properties from given force constants (6 atoms): 2 s on 4 vCPUs (AMD EPYC).", "phonopy, phonon density of states from given force constants (6 atoms): 2 s on 4 vCPUs (AMD EPYC).", "phonopy, phonon dispersion from given force constants (6 atoms): 1 s on 4 vCPUs (AMD EPYC).", "Together these used 6.3 vCPU-hours."]}}